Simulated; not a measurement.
{"formula": "Ni3GaSn5", "space_group": "C2/m", "property": "electric field gradients and quadrupole couplings", "method": {"name": "r²SCAN", "program": "our DFT code", "known_error": "In our tests on 74 crystals, 83 quadrupole couplings of various elements lay typically 10% from the measured ones, and within 25% four times in five, though small ones can be far off."}, "notes": ["The gradients are for atoms at rest. Vzz is the tensor's principal value of largest size. A coupling is the size of eQVzz/h, for the isotope's tabulated quadrupole moment Q (Stone, IAEA, INDC(NDS)-0833, 2021). A site's number counts its element's sites in the structure's order.", "Spin–orbit coupling is left out, which can move the gradients at and beside Sn. In our tests it moved some heavy elements' by next to nothing, and Bi's in Bi₂Se₃ by over half.", "The gradient at Ni1, Ni2, Ni3 and Ni4 is less sure than the known error says. In our repeats of gradients over 0.3 × 10²¹ V/m² that passed our other checks, our DFT code's and VASP's sizes differed by over a quarter at 17 of 48 sites of Ni and 12 of 44 of Ir, against 4% of all others.", "The remaining notes are on the crystal's structure and ground state.", "r²SCAN puts grey tin, the reference for Sn, about 0.1 eV per atom too far below white tin, the metal (against the real difference in Mehl et al., arXiv:2010.07168). So a metal's formation energy can be about 0.1 eV too high for each Sn atom, as our fit to measured intermetallics also finds, with a wide scatter. That changes its energy above the hull only where elemental Sn is a competing phase."], "caution": "Some of these results are doubtful; see the notes after them.", "values": {"sites": {"Ni1": {"Vzz_1e21_V_per_m2": 0.84, "asymmetry": 0.68, "isotope": "61Ni", "quadrupole_coupling_size_MHz": 3.31, "highest_NQR_line_MHz": 1.78}, "Ni2": {"Vzz_1e21_V_per_m2": -2.92, "asymmetry": 0.16, "isotope": "61Ni", "quadrupole_coupling_size_MHz": 11.4, "highest_NQR_line_MHz": 5.75}, "Ni3": {"Vzz_1e21_V_per_m2": 0.98, "asymmetry": 0.13, "isotope": "61Ni", "quadrupole_coupling_size_MHz": 3.84, "highest_NQR_line_MHz": 1.93}, "Ni4": {"Vzz_1e21_V_per_m2": -1.56, "asymmetry": 0.51, "isotope": "61Ni", "quadrupole_coupling_size_MHz": 6.13, "highest_NQR_line_MHz": 3.19}, "Ga": {"Vzz_1e21_V_per_m2": -14.6, "asymmetry": 0.88, "Vzz_axis": "towards a neighbouring Ni", "isotope": "69Ga", "quadrupole_coupling_size_MHz": 60.5, "highest_NQR_line_MHz": 34.0}, "Sn1": {"Vzz_1e21_V_per_m2": -27.5, "asymmetry": 0.92}, "Sn2": {"Vzz_1e21_V_per_m2": -29.6, "asymmetry": 0.96}, "Sn3": {"Vzz_1e21_V_per_m2": 26.8, "asymmetry": 0.72}, "Sn4": {"Vzz_1e21_V_per_m2": 27.7, "asymmetry": 0.99}}}, "structure": {"cell": {"a": 10.962, "b": 8.559, "c": 9.129, "beta": 118.07}, "sites": [["Ni", "2a", 0, 0, 0], ["Ni", "2c", 0, 0, 0.5], ["Ni", "4i", 0.3163, 0, 0.3232], ["Ni", "4i", 0.3326, 0, 0.8268], ["Ga", "4i", 0.0882, 0, 0.3035], ["Sn", "4g", 0, 0.2892, 0], ["Sn", "4i", 0.2318, 0, 0.0167], ["Sn", "4i", 0.4359, 0, 0.6374], ["Sn", "8j", 0.1671, 0.2126, 0.6566]], "relaxed_in": "r²SCAN", "starting_structure": "a calculated one from the Alexandria database"}, "ground_state": {"method": "r²SCAN", "program": "our DFT code", "energy_above_hull_meV_per_atom": 116, "magnetic_order": "none"}, "notes_on_the_results": {"notes": ["By Löwdin's projections, Ga's p orbital along the axis of Vzz holds 0.86 electrons, and the two across it 0.56 each on average. These counts move charge from anions to cations, so they compare only between sites with like neighbours, and to about 0.03 electron. In our tests such counts followed large changes of a gradient, but not always those of about 10%.", "At Ni1, Ni2, Ni3, Ni4, Sn1, Sn2, Sn3 and Sn4, a coarser mesh of k-points may change the gradient by up to a quarter, or by 0.04 × 10²¹ V/m² where it is small.", "Where the asymmetry is near 1, Vzz's sign and axis say little."]}, "run_times": {"this_property": ["Our DFT code, r²SCAN single point with electric field gradients, 2 runs (18 atoms): 61 s (245 k-points) and 88 s (486 k-points) on 16 vCPUs (Intel Xeon).", "Our DFT code, r²SCAN single point (18 atoms, 245 k-points): 94 s on 16 vCPUs (Intel Xeon).", "Together these used 65 vCPU-minutes."]}}